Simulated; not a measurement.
{"formula": "LaAuZn11", "space_group": "C2/m", "property": "optical response and colour of a metal", "method": {"name": "r²SCAN", "program": "dft", "known_error": "In our tests on 21 metals, its reflectance near 633 nm missed the measured one by 4 percentage points in the median, but by 19 to 28 in copper, TiN and AuAl₂, and in an earlier test by 38 in VN."}, "notes": ["The spectrum is that of independent particles, without local fields or spin–orbit coupling. The free electrons' damping isn't calculated, but taken as 0.1 eV. The transitions between bands are smeared by 0.1 eV, and their lifetimes, which would smooth peaks and dips, are left out.", "A reflectance is a flat surface's at normal incidence, and the colour is that of its mirror reflection in daylight. They and ε are means over polarisations. The film is free-standing and has that mean ε, and the sunlight is AM1.5G. The sphere is far smaller than the wavelength, and a value for a range is a mean over photon energy. The dip is the lowest clear local minimum from 390 to 750 nm, and its place is only rough.", "r²SCAN misplaces the f levels of La, so the transitions from or to them are unreliable.", "The lowest plasmon is taken as the first energy at which ε₁ rises through zero with an ε₂ under 2, or under 5 if that zero is sharp. The strongest peak of energy loss can lie far higher. Over 8 eV ε₁ often grazes zero, so the plasmon can be many eV wide, and another zero could have counted. Its energy hasn't been tested against measurement."], "structure": {"cell": {"a": 5.166, "b": 12.766, "c": 6.849, "beta": 112}, "sites": [["La", "2a", 0, 0, 0], ["Au", "2c", 0, 0, 0.5], ["Zn", "2d", 0, 0.5, 0.5], ["Zn", "4e", 0.25, 0.25, 0], ["Zn", "8j", 0.1062, 0.3854, 0.2232], ["Zn", "8j", 0.1842, 0.18, 0.3558]], "relaxed_in": "r²SCAN", "starting_structure": "a calculated one from the Alexandria database"}, "values": {"unscreened_plasma_energy_of_free_electrons_eV": 5.25, "least_unscreened_plasma_energy_over_polarisations_eV": 4.34, "polarisation_of_plasmon_and_onset": "in the direction in which the crystal conducts best", "lowest_plasmon_eV": 12.17, "interband_onset_eV": null, "reflectance_percent": {"450 nm": 70, "550 nm": 71, "633 nm": 68, "650 nm": 68}, "permittivity_at_633_nm": {"ε1": -12, "ε2": 33}, "dip_in_reflectance": {"wavelength_nm": 670, "reflectance_percent": 67}, "interband_ε2": {"0.5 eV": 103, "0.75 eV": 67, "1 eV": 45, "1.25 eV": 41, "1.5 eV": 36, "2 eV": 32, "3 eV": 11, "5 eV": 5.3}, "plasmonic_quality_−ε1/ε2_at_633_nm": 0.36, "colour_CIELAB": {"L*": 87, "a*": -2, "b*": 0, "C*": 2}, "sunlight_absorbed_by_an_opaque_piece_percent": 29, "daylight_through_a_10_nm_film_percent": 14, "width_of_hyperbolic_range_eV": 0.0, "absorption_of_a_small_sphere_in_water_um2_per_um3": {"400 to 700 nm": 11, "700 to 1350 nm": 3.3}, "mean_interband_ε2_from_800_to_2500_nm": 54}, "ground_state": {"method": "r²SCAN", "program": "dft", "energy_above_hull_meV_per_atom": 52, "magnetic_order": "none"}, "notes_on_the_results": {"notes": ["The free electrons' plasma energy is 5.25 eV (6.3 along a, 4.9 perpendicular to the ab plane and 4.3 along b). The plasmon is given for light polarised in the direction in which the crystal conducts best. With the transitions between bands, the lowest plasmon lies at 12.17 eV, where that polarisation's ε₁ rises through zero and ε₂, with the free electrons' part, is 0.92.", "For light polarised in the direction in which the crystal conducts best, the ε₂ of the transitions between bands is already over 1 at 0.3 eV, the lowest energy that is looked at, so no onset is given. A clear window, in which it stays under 1 just above the plasmon, is looked for only where the plasmon lies under 5 eV.", "The absorption of a small sphere of it in water has no strong, clear peak between 0.5 and 5 eV, but rises to 81 μm² per μm³ by 5 eV. The sphere's plasmon needs ε₁ near −3.5 and a small ε₂."]}, "run_times": {"this_property": ["r²SCAN single point with independent-particle optics (13 atoms, 375 k-points, 158 bands, k·p interpolation between the k-points): 74 s on 16 vCPUs (AMD EPYC)."]}}